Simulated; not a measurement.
{"formula": "LaV0.125Sc0.875O3", "space_group": "Pnma", "property": "random alloy", "of": {"alloy": "LaV1-xScxO3", "x": 0.875}, "method": {"name": "r²SCAN+U (U = 1 eV on V) on a special quasirandom cell of 80 atoms, at 0 K and without the entropy of mixing; the gap is HSE06's without spin–orbit coupling, from that cell's highest filled level to its lowest empty one", "program": "The DFT code, and icet 4.0 for the arrangement", "known_error": "In our tests on seven magnetic oxides of Ti or V, HSE06's gap was 0.9 to 2.2 eV wider than the measured one."}, "notes": ["The gap is that of one small arrangement, whose outermost levels may lie on a few atoms, so it can differ in a larger cell.", "In our tests two codes' mixing energies differed by up to 1.3 meV per atom, which here would be 0.06 eV in the interaction parameter.", "r²SCAN+U can choose the wrong magnetic order for an end member, or give one to a crystal that really has none.", "The cell holds only 2 V atoms, so it is a rough stand-in for a random alloy.", "The distances are means over each shared site's 6 nearest atoms.", "The formation energy is relative to double hcp La, hcp Sc (ferromagnetic in r²SCAN, unlike the real metal; the moments lower that metal by about 40 meV per Sc atom), V's fitted energy and O₂'s fitted energy."], "values": {"band_gap_eV": 3.05, "mixing_energy_meV_per_atom": 3.1, "interaction_parameter_eV_per_shared_site": 0.14, "formation_energy_eV_per_atom": -3.836, "net_spin_moment_μB_per_atom": null, "mean_sizes_of_spin_moments_in_atomic_spheres_μB": {"V": 1.52}, "density_g_per_cm3": 5.86, "volume_Å3_per_atom": 13.18, "volume_above_vegards_law_percent": 0.1, "mean_nearest_neighbour_distances_Å": {"V–O": 2.04, "Sc–O": 2.1}}, "structure": {"cell": {"a": 5.771, "b": 8.066, "c": 5.663}, "sites": [["La", "4c", 0.0435, 0.25, 0.4894], [{"V": 0.125, "Sc": 0.875}, "4a", 0, 0, 0], ["O", "4c", 0.4701, 0.25, 0.5951], ["O", "8d", 0.2056, 0.5506, 0.7047]], "relaxed_in": "r²SCAN+U", "starting_structure": "one between the relaxed LaVO3 and LaScO3, both begun in the structure of LaVO3, which is a measured one from the Crystallography Open Database"}, "ground_state": {"method": "r²SCAN+U", "program": "dft", "energy_above_hull_meV_per_atom": 3}, "notes_on_the_results": {"notes": ["The cell's spins were started in the antiferromagnetic order that was found for LaVO3, with its ions' orbitals filled as in the end members. No other start was tried, so a lower state may exist, and a real alloy's spins may be disordered. The mixing energy is taken from each end member's own lowest state, which for LaScO3 has no moments.", "The cell's net moment of 0.05 μB per atom doesn't count as a value, since it depends on how this one arrangement shares the atoms between the two directions of spin.", "The structure is the supercell's average, in LaVO3's symmetry, and the atoms lie up to 0.10 Å from its sites. A learned potential took the relaxation's first steps, and DFT finished it."]}, "run_times": {"this_property": ["r²SCAN+U single point, 10 runs (20 atoms): from 9 s (36 k-points, light settings) to 75 s (36 k-points, spin-polarised) on 4 vCPUs, summing to 5.2 min.", "r²SCAN+U single point, 18 runs (spin-polarised): from 11 s (20 atoms, 36 k-points, light settings) to 12 min (80 atoms, 48 k-points) on 16 vCPUs, summing to 18 min.", "r²SCAN+U search for the lowest filling of the orbitals, 3 runs (20 atoms, spin-polarised, light settings): from 95 s (12 k-points) to 5.2 min (18 k-points) on 4 vCPUs, summing to 8.9 min.", "r²SCAN+U relaxation, 4 runs (20 atoms, 36 k-points, spin-polarised): from 51 s (5 steps) to 4.1 min (14 steps) on 4 vCPUs (Intel Xeon), summing to 7.8 min.", "r²SCAN+U relaxation, 2 runs (20 atoms, 150 k-points, spin-polarised, 2 steps): 4 to 8 s each on one H100 GPU.", "r²SCAN+U relaxation (80 atoms, 12 k-points, spin-polarised, 5 steps): 5.5 min on 16 vCPUs (AMD EPYC).", "r²SCAN+U single point with band energies, 3 runs (spin-polarised): from 49 s (20 atoms, 150 k-points, bands at 144 k-points) to 18 min (80 atoms, 48 k-points, bands at 80 k-points) on 16 vCPUs, summing to 33 min.", "r²SCAN+U single point with band energies, 2 runs (20 atoms, 150 k-points, spin-polarised): 47 s (bands at 30 k-points) and 94 s (bands at 52 k-points) on 4 vCPUs.", "The learned potential PET-MAD, first guess at the structure, which DFT may not use (20 atoms): 12 s on 4 vCPUs (AMD EPYC).", "r²SCAN single point, 3 runs (20 atoms): from 19 s (36 k-points, spin-polarised) to 24 s (150 k-points) on 4 vCPUs (AMD EPYC), summing to 64 s.", "r²SCAN relaxation, 2 runs (20 atoms): 7 s (24 k-points, 5 steps) and 16 s (36 k-points, 6 steps) on 16 vCPUs (AMD EPYC).", "r²SCAN single point with band energies, 3 runs (20 atoms, 150 k-points): from 10 s (bands at 19 k-points) to 14 s (bands at 72 k-points) on 16 vCPUs (AMD EPYC), summing to 34 s.", "The learned potential PET-OMat, relaxations of the shaken end members, with the choice of their supercell (80 atoms): 30 s on 4 vCPUs (Intel Xeon).", "icet and the learned potential PET-OMat, search for a special quasirandom structure, and its relaxation to start DFT from (80 atoms): 35 s on 4 vCPUs (Intel Xeon).", "HSE06 single point with band energies (80 atoms, 4 k-points, bands at 1 k-point, spin-polarised): 4.1 min on 32 vCPUs (AMD EPYC).", "Together these used 19 vCPU-hours and 13 s of an H100.", "Its runs, timed or not, include those on its pure end members."]}}